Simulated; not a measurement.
{"formula": "C14H8Li2O4", "space_group": "P2_1/c", "property": "Seebeck coefficient against doping and temperature", "of": {"carriers": "holes"}, "method": {"name": "Boltzmann equation at a constant relaxation time, on HSE06's bands with spin–orbit coupling, as our own script fitted them to its levels and r²SCAN's", "program": "The DFT code and BoltzTraP2 26.3.1", "known_error": "In our only tests with gaps over 1 eV in r²SCAN, on three oxides and TiCoSb, whose gaps reach 2.2 eV, it fell short of all 14 measured coefficients, typically by a third. Our checks add no k-points between the lines that a note describes, so a value can occasionally be off by several times what they show, above all where many bands cross near an edge, as in a supercell."}, "notes": ["Each mass is that of one parabolic band with as many holes and the same conductivity or Seebeck coefficient.", "The values without an axis are for grains of all orientations side by side. In so low a symmetry the axes are the conductivity's principal ones, which are found anew at each doping and temperature.", "While one sign of carrier conducts, the coefficient depends on how the relaxation time changes with energy, and not on its length. The second set of values has scattering in proportion to the density of states, which in doped crystals missed measurements by more, nearly always falling short, and sometimes had the wrong sign.", "The highest power factor is sought among the dopings of 10¹⁷ to 10²¹ per cm³ that give the coefficient the carriers' own sign, and leave the Fermi level within 0.5 eV of the gap.", "Doping only moves the Fermi level in the static crystal's bands, which is crude at 10²¹ per cm³. Phonon drag and polarons are left out, and whether the crystal can be so doped or so heated isn't calculated.", "The remaining notes are on the crystal's structure and ground state.", "The gap in r²SCAN+rVV10 is typically 20 to 30% too narrow, by our tests."], "caution": "Some of these results are doubtful; see the notes after them.", "values": {"net_doping_per_cm3": [1e+18, 1e+19, 1e+20, 1e+21], "seebeck_coefficient_microvolt_per_K": {"300 K": [702, 504, 307, 114], "600 K": [748, 550, 351, 147], "900 K": [780, 581, 382, 183]}, "seebeck_coefficient_with_scattering_by_density_of_states_microvolt_per_K": {"300 K": [651, 453, 257, 74], "600 K": [727, 529, 331, 135], "900 K": [830, 632, 435, 260]}, "seebeck_coefficient_by_axis_microvolt_per_K": {"best conducting": {"300 K": [716, 518, 320, 126], "600 K": [756, 557, 358, 154], "900 K": [797, 599, 400, 204]}, "second": {"300 K": [681, 482, 284, 91], "600 K": [733, 534, 336, 133], "900 K": [750, 552, 353, 147]}, "third": {"300 K": [723, 524, 327, 131], "600 K": [759, 560, 361, 157], "900 K": [770, 572, 372, 166]}}, "conductivity_over_relaxation_time_1e18_per_ohm_m_s": {"300 K": [0.0028, 0.028, 0.27, 2.1], "600 K": [0.0015, 0.015, 0.14, 1.2], "900 K": [0.001, 0.01, 0.1, 0.87]}, "conductivity_over_relaxation_time_by_axis_1e18_per_ohm_m_s": {"best conducting": {"300 K": [0.0043, 0.043, 0.42, 3.4], "600 K": [0.0024, 0.024, 0.24, 2.0], "900 K": [0.0018, 0.018, 0.17, 1.5]}, "second": {"300 K": [0.0034, 0.034, 0.33, 2.2], "600 K": [0.0015, 0.015, 0.15, 1.2], "900 K": [0.00097, 0.0097, 0.095, 0.79]}, "third": {"300 K": [0.00076, 0.0076, 0.074, 0.63], "600 K": [0.00045, 0.0045, 0.045, 0.39], "900 K": [0.00032, 0.0032, 0.031, 0.27]}}, "fermi_level_below_the_valence_band_top_eV": {"300 K": [-0.16, -0.1, -0.04, 0.03], "600 K": [-0.38, -0.26, -0.14, -0.01], "900 K": [-0.6, -0.43, -0.25, -0.06]}, "conductivity_mass_in_electron_masses": {"300 K": [10, 10, 10, 14], "600 K": [19, 19, 19, 23], "900 K": [28, 28, 28, 32]}, "seebeck_mass_in_electron_masses": {"300 K": [5.0, 5.0, 5.0, 4.2], "600 K": [3.6, 3.6, 3.5, 3.0], "900 K": [3.1, 3.1, 3.0, 2.8]}, "highest_power_factor_over_relaxation_time_1e10_W_per_m_K2_s": {"300 K": 3.6, "600 K": 3.0, "900 K": 2.9}, "doping_at_that_power_factor_per_cm3": {"300 K": 4e+20, "600 K": 6e+20, "900 K": 8e+20}, "seebeck_coefficient_at_that_power_factor_microvolt_per_K": {"300 K": 190, "600 K": 200, "900 K": 200}, "gap_of_these_bands_eV": 3.57}, "structure": {"cell": {"a": 12.675, "b": 5.183, "c": 8.044, "beta": 98.77}, "sites": [["Li", "4e", 0.0103, 0.1095, 0.1515], ["H", "4e", 0.2284, 0.5936, 0.4264], ["H", "4e", 0.2566, 0.2007, 0.2049], ["H", "4e", 0.411, 0.6374, 0.3712], ["H", "4e", 0.4411, 0.1575, 0.1579], ["C", "4e", 0.1209, 0.6071, 0.1117], ["C", "4e", 0.2295, 0.5571, 0.0682], ["C", "4e", 0.2751, 0.74, 0.9737], ["C", "4e", 0.2908, 0.1549, 0.6312], ["C", "4e", 0.3794, 0.7152, 0.9451], ["C", "4e", 0.3959, 0.1774, 0.6043], ["C", "4e", 0.4435, 0.5089, 0.0124], ["O", "4e", 0.0782, 0.6788, 0.5666], ["O", "4e", 0.0785, 0.0571, 0.6971]], "relaxed_in": "r²SCAN+rVV10", "starting_structure": "a measured one from the Crystallography Open Database"}, "ground_state": {"method": "r²SCAN+rVV10", "program": "dft", "energy_above_hull_meV_per_atom": 144, "magnetic_order": "none"}, "notes_on_the_results": {"notes": ["The holes are so heavy that they may hop rather than move in bands, which the calculation assumes.", "The bands are r²SCAN's, corrected by a fit to HSE06's own levels at 35 k-points. Near the edges the fit misses a point that is left out of it by about 8 meV, on average.", "The bands have a gap of 3.57 eV.", "The sums count the calculated bands' states within 1.2 eV of the band edges, with BoltzTraP2's limit on the Fermi function's argument (fd._FD_XMAX) set to 60. For the second set, our script finds the mean squared velocity at each energy in bins of 0.005 meV, on up to eight randomly shifted k-meshes.", "BoltzTraP2 interpolated the bands from 1,084 k-points that symmetry leaves distinct, and misses further points near the edges by about 1 meV. The crystal's lattice planes lie up to 12.5 Å apart, so each k-point near a band edge was put on a line of 16 across the zone, at right angles to those planes. As a check, the sums were repeated with lines of half as many, and with a Fourier series that is smoother from one line to the next, each time with other random shifts. That changes the given tables of Seebeck coefficients and conductivities by 1% or less, with a coefficient's size taken as at least 86 μV/K and at most 500."]}, "run_times": {"this_property": ["r²SCAN single point, 2 runs (56 atoms): 8 s (18 k-points) and 14 s (72 k-points) on 16 vCPUs (AMD EPYC).", "r²SCAN single point with band energies, 2 runs (56 atoms, 18 k-points): 9 s (bands at 24 k-points) and 16 s (bands at 62 k-points) on 16 vCPUs (AMD EPYC).", "r²SCAN+SOC single point with band energies, 6 runs (56 atoms, 18 k-points): from 20 s (bands at 4 k-points) to 2.5 min (bands at 59 k-points) on 16 vCPUs (Intel Xeon), summing to 6.9 min.", "Gaussian-process model of a hybrid's correction to the bands, 3 runs: 1 to 2 s each on 4 vCPUs (AMD EPYC), summing to 4 s.", "HSE06+SOC single point with band energies, 3 runs (56 atoms, 8 k-points, light settings): from 2.7 min (bands at 9 k-points) to 3.4 min (bands at 12 k-points) on 32 vCPUs (Intel Xeon), summing to 9.1 min.", "r²SCAN+SOC single point with band energies, 12 runs (56 atoms, 18 k-points): from 69 s to 5.2 min (both of those: bands at 79 k-points) on 16 vCPUs (Intel Xeon), summing to 36 min.", "BoltzTraP2, band interpolation and Boltzmann transport, 3 runs (56 atoms, 12 bands): from 27 s (548 irreducible k-points) to 44 s (1,084 irreducible k-points) on 4 vCPUs (AMD EPYC), summing to 1.8 min.", "Together these used 17 vCPU-hours."]}}